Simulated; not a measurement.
{"formula": "K2Mo2O7", "space_group": "C2/m", "property": "effective masses", "method": {"name": "r²SCAN without spin–orbit coupling or phonons, as the bare bands' conductivity masses, averaged over each edge's carriers at 300 K", "program": "The DFT code and BoltzTraP2 26.3.1"}, "notes": ["A carrier's mass is the harmonic mean over directions.", "The distance to the next band is the least at one k-point, among the states within 0.1 eV of the edge.", "A density-of-states mass gives the effective density of states at 300 K, and can lie under the conductivity mass where a band isn't parabolic.", "Coordinates of k are in the reciprocal axes of the conventional cell.", "The remaining notes are on the crystal's structure and ground state.", "In a wide-gap oxide of Ti, V, Nb, Ta, Mo or W, the gap in r²SCAN is typically 0 to 15% below the measured edge of absorption, by our tests."], "caution": "Some of these results are doubtful; see the notes after them.", "values": {"electron_mass_mₑ": 9.0, "electron_masses_by_direction_mₑ": {"at 20° from [10−1]": 5.7, "along [101]": 7.6, "along b": 38}, "electron_density_of_states_mass_mₑ": 13, "effective_density_of_conduction_states_at_300_K_per_cm3": 1.2e+21, "conduction_bottom_at": "near k = (0.47, 0, −0.01)", "distance_to_the_next_conduction_band_eV": 0.0, "hole_mass_mₑ": 17, "hole_masses_by_direction_mₑ": {"along b": 12, "along c": 14, "normal to the bc plane": 41}, "hole_density_of_states_mass_mₑ": 13, "effective_density_of_valence_states_at_300_K_per_cm3": 1.2e+21, "valence_top_at": "zone-boundary point k = (0, 0, 0.5)", "distance_to_the_next_valence_band_eV": 0.0}, "structure": {"cell": {"a": 7.951, "b": 10.371, "c": 5.496, "beta": 101.41}, "sites": [["K", "4g", 0, 0.3056, 0], ["Mo", "4i", 0.2187, 0, 0.4158], ["O", "2c", 0, 0, 0.5], ["O", "4i", 0.374, 0, 0.6866], ["O", "8j", 0.2382, 0.137, 0.2416]], "relaxed_in": "r²SCAN", "starting_structure": "a calculated one from the Alexandria database"}, "ground_state": {"method": "r²SCAN", "program": "dft", "energy_above_hull_meV_per_atom": 32, "magnetic_order": "none"}, "notes_on_the_results": {"notes": ["The remaining notes are on the crystal's structure and ground state.", "The crystal lies 32 meV per atom above another structure of this formula, a measured one (COD 1530332) in space group P-1."], "on_the_method": {"known_error": "We have no test on bands as narrow as its electrons' and holes', whose masses depend strongly on the functional, and whose real carriers often hop as small polarons."}}, "run_times": {"this_property": ["r²SCAN single point with band energies, 4 runs (11 atoms, 48 k-points): from 4 s (bands at 84 k-points) to 15 s (bands at 320 k-points) on 16 vCPUs, summing to 43 s.", "r²SCAN single point with band energies, 2 runs (11 atoms, 48 k-points): 8 s (bands at 1 k-point) and 13 s (bands at 29 k-points) on 4 vCPUs (Intel Xeon).", "BoltzTraP2, band interpolation and Boltzmann transport (11 atoms, 8 bands, 369 irreducible k-points): 7 s on 4 vCPUs (AMD EPYC).", "Together these used 13 vCPU-minutes."]}}